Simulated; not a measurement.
{"formula": "La3TiP5", "space_group": "P6_3/mcm", "property": "Seebeck coefficient against doping and temperature", "of": {"carriers": "holes"}, "method": {"name": "Boltzmann equation at a constant relaxation time, on HSE06's bands with spin–orbit coupling, as our own script fitted them to its levels and r²SCAN's", "program": "The DFT code and BoltzTraP2 26.3.1", "known_error": "In our tests on five undoped semimetals at 300 K, it had the wrong sign in two, and missed the measured coefficients by 8 to 79 μV/K, while it gave another, Fe₂VAl, a false gap of about 1 eV. In later tests with the DFT code on ScAs and WSi₂, whose bands overlap by over 1 eV, it had the right signs, and missed their small coefficients by up to 7 μV/K. Our only test on a doped crystal whose bands overlap by over 0.1 eV in r²SCAN was Cu₃SbSe₄, which is really a semiconductor, and there it missed measured coefficients by up to 370 μV/K."}, "notes": ["Each mass is that of one parabolic band with as many holes and the same conductivity or Seebeck coefficient. Those are of the holes alone, and count the undoped crystal's own among them.", "The values without an axis are for grains of all orientations side by side.", "While one sign of carrier conducts, the coefficient depends on how the relaxation time changes with energy, and not on its length. The second set of values has scattering in proportion to the density of states, which in doped crystals missed measurements by more, nearly always falling short, and sometimes had the wrong sign. Among undoped semimetals it had the measured sign in CoSi, NbP, NbAs, TaAs and ScAs, but on r²SCAN's bands not in Fe₂VAl.", "Doping only moves the Fermi level in the static crystal's bands, which is crude at 10²¹ per cm³. Phonon drag and polarons are left out, and whether the crystal can be so doped or so heated isn't calculated."], "caution": "Some of these results are doubtful; see the notes after them.", "structure": {"cell": {"a": 8.792, "c": 5.79}, "sites": [["La", "6g", 0.3802, 0, 0.25], ["Ti", "2b", 0, 0, 0], ["P", "4d", "1/3", "2/3", 0], ["P", "6g", 0.7629, 0, 0.25]], "relaxed_in": "r²SCAN", "starting_structure": "a calculated one from the Open Quantum Materials Database"}, "values": {"net_doping_per_cm3": [1e+18, 1e+19, 1e+20, 1e+21], "seebeck_coefficient_microvolt_per_K": {"300 K": [6, 6, 4, 2], "600 K": [12, 12, 11, 6], "900 K": [18, 18, 18, 13]}, "seebeck_coefficient_with_scattering_by_density_of_states_microvolt_per_K": {"300 K": [-5, -5, -6, 2], "600 K": [0, 0, -1, 1], "900 K": [9, 9, 8, 4]}, "seebeck_coefficient_by_axis_microvolt_per_K": {"a": {"300 K": [19, 19, 18, 12], "600 K": [39, 38, 37, 24], "900 K": [53, 53, 51, 35]}, "c": {"300 K": [3, 3, 1, -1], "600 K": [6, 6, 6, 1], "900 K": [11, 11, 10, 7]}}, "conductivity_over_relaxation_time_1e18_per_ohm_m_s": {"300 K": [270, 270, 270, 280], "600 K": [260, 260, 270, 280], "900 K": [260, 260, 260, 280]}, "conductivity_over_relaxation_time_by_axis_1e18_per_ohm_m_s": {"a": {"300 K": [73, 74, 75, 89], "600 K": [71, 71, 73, 88], "900 K": [69, 69, 71, 86]}, "c": {"300 K": [670, 670, 670, 670], "600 K": [650, 650, 650, 660], "900 K": [640, 640, 640, 660]}}, "undoped_seebeck_coefficient_microvolt_per_K": {"300 K": 6, "600 K": 12, "900 K": 19}, "undoped_seebeck_coefficient_with_scattering_by_density_of_states_microvolt_per_K": {"300 K": -5, "600 K": 0, "900 K": 9}, "undoped_seebeck_coefficient_by_axis_microvolt_per_K": {"a": {"300 K": 19, "600 K": 39, "900 K": 53}, "c": {"300 K": 3, "600 K": 6, "900 K": 11}}, "undoped_conductivity_over_relaxation_time_1e18_per_ohm_m_s": {"300 K": 270, "600 K": 260, "900 K": 260}, "undoped_conductivity_over_relaxation_time_by_axis_1e18_per_ohm_m_s": {"a": {"300 K": 73, "600 K": 71, "900 K": 69}, "c": {"300 K": 670, "600 K": 650, "900 K": 640}}, "undoped_carriers_of_each_sign_per_cm3": {"300 K": 1.8e+21, "600 K": 1.8e+21, "900 K": 1.9e+21}, "fermi_level_below_the_valence_band_top_eV": {"300 K": [0.41, 0.41, 0.42, 0.51], "600 K": [0.4, 0.4, 0.41, 0.51], "900 K": [0.4, 0.4, 0.41, 0.5]}, "conductivity_mass_in_electron_masses": {"300 K": [0.74, 0.74, 0.75, 0.84], "600 K": [0.77, 0.77, 0.77, 0.84], "900 K": [0.8, 0.8, 0.8, 0.85]}, "seebeck_mass_in_electron_masses": {"300 K": [0.99, 0.98, 0.96, 0.95], "600 K": [1.1, 1.1, 1.1, 0.99], "900 K": [1.2, 1.2, 1.1, 1.0]}, "highest_power_factor_over_relaxation_time_1e10_W_per_m_K2_s": {"300 K": 0.9, "600 K": 3.9, "900 K": 8.8}, "doping_at_that_power_factor_per_cm3": {"300 K": 1e+17, "600 K": 1e+17, "900 K": 1e+17}, "seebeck_coefficient_at_that_power_factor_microvolt_per_K": {"300 K": 6, "600 K": 12, "900 K": 19}, "overlap_of_these_bands_eV": 1.12}, "ground_state": {"method": "r²SCAN", "program": "dft", "energy_above_hull_meV_per_atom": 89, "magnetic_order": "none"}, "notes_on_the_results": {"notes": ["The bands are r²SCAN's, corrected by a fit to HSE06's own levels at 46 k-points. Near the edges the fit misses a point that is left out of it by about 19 meV, on average.", "The bands have an overlap of 1.12 eV, against an overlap of 1.05 eV in r²SCAN with spin–orbit coupling. A narrow gap or an overlap can change much with the method, and these results with it. HSE06 was made self-consistent on a thin k-mesh, which can widen a narrow gap by about 0.05 eV. HSE06 places f bands only roughly, so these results would be unreliable if the narrow f bands of La lay near a band edge, which this calculation doesn't tell.", "Within 0.3 eV of their top, the valence bands have maxima at Γ (one valley), at a point near k = (0.08, 0.08, 0) (one valley, 0.26 eV lower) and at a point near k = (0.02, 0, 0.28) (2 valleys, 0.26 eV lower). Here k is in the reciprocal axes of the conventional cell. Near the valence band's top the fit misses one of HSE06's own levels by 50 meV, so a valley there may be only the fit's, and the holes' masses and coefficients may be well off. Valleys with a barrier of under 15 meV between them count as one.", "BoltzTraP2 interpolated the bands from 609 k-points that symmetry leaves distinct, and misses further points in and around the overlap by about 10 meV.", "If the real crystal has a gap, even HSE06 may leave it too narrow or closed, since the structure was relaxed without one, which can move the bonds that set it.", "The undoped crystal's own electrons and holes change the coefficient by 10 μV/K or more up to 10²¹ per cm³ at 300 K, up to 10²¹ at 600 K and up to 10²¹ at 900 K, and the second set's often at heavier doping and lower temperature too. Those values hang on the overlap, and on giving electrons and holes the same relaxation time.", "The undoped values hang on the overlap, and the coefficient above all on the assumption that electrons and holes have the same relaxation time. At 300 K the two sets disagree even in its sign, so the bands alone don't settle it.", "The highest power factor is sought among the dopings of 10¹⁷ to 10²¹ per cm³ that give the coefficient the carriers' own sign, and leave the Fermi level within 0.5 eV of the overlap. At 300, 600 and 900 K it is still rising at one of those limits. At 300, 600 and 900 K its coefficient is under 100 μV/K in size, so the carriers' own conduction of heat would leave a poor thermoelectric."]}, "run_times": {"this_property": ["r²SCAN+SOC single point with band energies, 13 runs (18 atoms, 175 k-points): from 20 s (bands at 4 k-points) to 83 s (bands at 83 k-points) on 16 vCPUs (AMD EPYC), summing to 12 min.", "Gaussian-process model of a hybrid's correction to the bands, 4 runs: 2 s each on 4 vCPUs (AMD EPYC), summing to 8 s.", "HSE06+SOC single point with band energies, 3 runs (18 atoms, 12 k-points, light settings): from 2.6 min (bands at 12 k-points) to 2.9 min (bands at 18 k-points) on 32 vCPUs (AMD EPYC), summing to 8.0 min.", "BoltzTraP2, band interpolation and Boltzmann transport (18 atoms, 21 bands, 609 irreducible k-points): 20 s on 4 vCPUs (AMD EPYC).", "BoltzTraP2, band interpolation and search for valleys (18 atoms, 21 bands, 609 irreducible k-points): 13 s on 4 vCPUs (AMD EPYC).", "Together these used 7.5 vCPU-hours."]}}